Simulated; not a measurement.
{"formula": "YPtGe", "space_group": "Pnma", "property": "phonon spectrum", "method": {"name": "harmonic phonons by finite displacements in r²SCAN", "program": "The DFT code for the forces and phonopy 4.13 for the interpolation, with our own scripts for the force constants and sums", "known_error": "In our tests on crystals that r²SCAN makes metals without moments, the entropy at 298 K was typically 2% from the measured one and at worst 13% too low (13 crystals), the highest optical frequency at Γ, without any longitudinal shift, typically 4% and at worst 14% (14), and the zone's boundary wasn't tested."}, "notes": ["The force constants are from frozen waves at 10 distinct wavevectors, on a superlattice that is at least 15 Å across.", "The electrons are smeared by 0.15 eV, which weakens any anomaly that comes from the Fermi surface.", "The sums over the modes are given whether or not the crystal survives to each temperature, and leave out anharmonicity, thermal expansion and the electrons' part.", "The k-points can move a metal's low modes far: in our tests a denser mesh raised one by half in one metal, and made a large imaginary one real in another.", "An instability that the Fermi surface causes between the calculated wavevectors could be missed, as could a weak one to a uniform strain.", "The Debye temperature is that of a Debye spectrum with the same mean frequency, and can lie far from the usual one, which rests on the sound waves.", "The dispersion's lines are in the reciprocal axes of the conventional cell, and run from Γ up to the wave that doubles the primitive cell. A point with * is interpolated, which is least sure for the lowest branches, and can make a real mode imaginary.", "Wavevectors q are in the reciprocal axes of the conventional cell.", "The values leave out spin–orbit coupling."], "structure": {"cell": {"a": 7.041, "b": 4.354, "c": 7.584}, "sites": [["Y", "4c", 0.0029, 0.25, 0.2045], ["Pt", "4c", 0.2961, 0.25, 0.9164], ["Ge", "4c", 0.1898, 0.25, 0.5889]], "relaxed_in": "r²SCAN", "starting_structure": "a calculated one from the Materials Project"}, "values": {"has_imaginary_modes": false, "highest_frequency_cm-1": 240, "optical_frequencies_at_gamma_cm-1": [72, 73, 80, 80, 82, 84, 84, 86, 100, 103, 104, 106, 117, 124, 126, 128, 133, 134, 134, 142, 151, 152, 168, 177, 187, 196, 197, 199, 214, 214, 216, 221, 236], "frequencies_at_zone_boundary_cm-1": {"q = (1/2, 0, 0)": [49, 49, 55, 55, 69, 69, 79, 79, 82, 82, 101, 101, 106, 106, 119, 119, 129, 129, 131, 131, 135, 135, 138, 138, 162, 162, 177, 177, 196, 196, 210, 210, 213, 213, 228, 228], "q = (0, 0, 1/2)": [50, 50, 53, 53, 80, 80, 82, 82, 87, 87, 90, 90, 98, 98, 111, 111, 122, 122, 135, 135, 141, 141, 141, 141, 168, 168, 169, 169, 198, 198, 213, 213, 214, 214, 225, 225], "q = (1/2, 0, 1/2)": [61, 61, 63, 63, 65, 65, 75, 75, 85, 85, 92, 92, 103, 103, 119, 119, 122, 122, 140, 140, 141, 141, 148, 148, 153, 153, 168, 168, 204, 204, 204, 204, 216, 216, 225, 225], "q = (0, 1/2, 0)": [66, 66, 71, 71, 73, 73, 82, 82, 92, 92, 96, 96, 105, 105, 109, 109, 121, 121, 128, 128, 136, 136, 150, 150, 156, 156, 160, 160, 210, 210, 213, 213, 221, 221, 239, 239], "q = (0, 1/2, 1/2)": [69, 69, 70, 70, 76, 76, 81, 81, 87, 87, 95, 95, 109, 109, 112, 112, 117, 117, 129, 129, 135, 135, 137, 137, 163, 163, 169, 169, 203, 203, 217, 217, 218, 218, 240, 240], "q = (1/2, 1/2, 0)": [72, 72, 72, 72, 79, 79, 79, 79, 92, 92, 92, 92, 110, 110, 110, 110, 135, 135, 135, 135, 141, 141, 141, 141, 151, 151, 151, 151, 210, 210, 210, 210, 229, 229, 229, 229], "q = (1/2, 1/2, 1/2)": [72, 72, 72, 72, 78, 78, 78, 78, 87, 87, 87, 87, 114, 114, 114, 114, 120, 120, 120, 120, 137, 137, 137, 137, 163, 163, 163, 163, 209, 209, 209, 209, 229, 229, 229, 229]}, "dispersion_cm-1": {"(ζ, 0, 0)": {"ζ = 0": [0, 0, 0, 72, 73, 80, 80, 82, 84, 84, 86, 100, 103, 104, 106, 117, 124, 126, 128, 133, 134, 134, 142, 151, 152, 168, 177, 187, 195, 197, 199, 214, 214, 216, 221, 236], "ζ = 1/4*": [26, 29, 46, 67, 72, 74, 80, 80, 82, 83, 90, 102, 102, 106, 108, 122, 125, 129, 132, 133, 134, 134, 139, 146, 154, 167, 177, 182, 195, 197, 203, 213, 214, 218, 221, 234], "ζ = 1/2": [49, 49, 55, 55, 69, 69, 79, 79, 82, 82, 101, 101, 106, 106, 119, 119, 129, 129, 131, 131, 135, 135, 138, 138, 162, 162, 177, 177, 196, 196, 210, 210, 213, 213, 228, 228]}, "(0, ζ, 0)": {"ζ = 0": [0, 0, 0, 72, 73, 80, 80, 82, 84, 84, 86, 100, 103, 104, 106, 117, 124, 126, 128, 133, 134, 134, 142, 151, 152, 168, 177, 187, 195, 197, 199, 214, 214, 216, 221, 236], "ζ = 1/4*": [41, 48, 73, 75, 76, 79, 80, 85, 85, 91, 96, 98, 98, 101, 101, 108, 114, 121, 125, 132, 133, 133, 149, 152, 157, 159, 171, 172, 199, 204, 208, 213, 218, 228, 231, 231], "ζ = 1/2": [66, 66, 71, 71, 73, 73, 82, 82, 92, 92, 96, 96, 105, 105, 109, 109, 121, 121, 128, 128, 136, 136, 150, 150, 156, 156, 160, 160, 210, 210, 213, 213, 221, 221, 239, 239]}, "(0, 0, ζ)": {"ζ = 0": [0, 0, 0, 72, 73, 80, 80, 82, 84, 84, 86, 100, 103, 104, 106, 117, 124, 126, 128, 133, 134, 134, 142, 151, 152, 168, 177, 187, 195, 197, 199, 214, 214, 216, 221, 236], "ζ = 1/4*": [27, 29, 49, 66, 69, 81, 81, 81, 83, 88, 89, 94, 101, 103, 107, 119, 121, 126, 127, 133, 137, 140, 141, 148, 158, 166, 174, 179, 197, 198, 204, 212, 215, 218, 219, 232], "ζ = 1/2": [50, 50, 53, 53, 80, 80, 82, 82, 87, 87, 90, 90, 98, 98, 111, 111, 122, 122, 135, 135, 141, 141, 141, 141, 168, 168, 169, 169, 198, 198, 213, 213, 214, 214, 225, 225]}}, "density_of_states": {"bin_width_cm-1": 20, "percent_of_modes": [0, 1, 3, 15, 16, 12, 15, 10, 7, 2, 12, 8]}, "mean_frequency_cm-1": 133, "mean_frequency_by_element_cm-1": {"Y": 139, "Pt": 92, "Ge": 169}, "debye_temperature_of_the_mean_frequency_K": 256, "widest_gap_cm-1": 8, "branch_groups": [{"branches": 28, "range_cm-1": [0, 187], "kinetic_energy_percent": {"Pt": 41, "Y": 38, "Ge": 21}}, {"branches": 8, "range_cm-1": [195, 240], "kinetic_energy_percent": {"Ge": 77, "Y": 17}}], "zero_point_energy_meV_per_atom": 24.8, "vibrational_free_energy_meV_per_atom": {"50 K": 24, "100 K": 19, "200 K": -4, "298 K": -39, "600 K": -190, "1000 K": -449}, "vibrational_entropy_J_per_K_mol_atoms": {"50 K": 4.8, "100 K": 14.7, "200 K": 29.2, "298 K": 38.6, "600 K": 55.7, "1000 K": 68.3}, "isochoric_heat_capacity_J_per_K_mol_atoms": {"50 K": 9.8, "100 K": 18.3, "200 K": 22.9, "298 K": 24.0, "600 K": 24.7, "1000 K": 24.9}, "isochoric_specific_heat_at_298_K_J_per_g_K": 0.202, "mean_on_site_force_constant_N_per_m": {"Y": 109, "Pt": 112, "Ge": 134}, "rms_displacement_along_one_axis_at_298_K_Å": {"Y": 0.078, "Pt": 0.079, "Ge": 0.079}, "rms_displacement_along_one_axis_at_0_K_Å": {"Y": 0.039, "Pt": 0.032, "Ge": 0.04}, "rms_displacement_by_axis_at_298_K_Å": {"Y": {"a": 0.075, "b": 0.082, "c": 0.077}, "Pt": {"a": 0.087, "b": 0.074, "c": 0.074}, "Ge": {"a": 0.093, "b": 0.069, "c": 0.073}}}, "ground_state": {"method": "r²SCAN", "program": "dft", "energy_above_hull_meV_per_atom": 0, "magnetic_order": "none"}, "notes_on_the_results": {"notes": ["The zone's boundary is listed only where a wave doubles the cell. The softest mode there has 63% of its kinetic energy on Pt, 19% on Y and 18% on Ge, and moves the atoms mostly along b. Pt moves furthest."]}, "run_times": {"this_property": ["r²SCAN single point, 69 runs: from 16 s (12 atoms, 512 k-points) to 6.0 min (48 atoms, 128 k-points) on 16 vCPUs, summing to 2.3 h.", "phonopy, phonon spectrum and thermal properties from given force constants (12 atoms): 2 s on 4 vCPUs (Intel Xeon).", "phonopy, phonon density of states from given force constants (12 atoms): 1 s on 4 vCPUs (Intel Xeon).", "phonopy, phonon dispersion from given force constants (12 atoms): 2 s on 4 vCPUs (Intel Xeon).", "Together these used 37 vCPU-hours."]}}